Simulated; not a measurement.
{"formula": "Sr3Cr2HfO9", "space_group": "C2", "property": "altermagnetism and spin splitting", "method": {"name": "r²SCAN+U (U = 1 eV on Cr)", "program": "dft", "known_error": "Its classing of a given order agreed with a second analysis for all 137 antiferromagnets in our tests, so it is as sure as the calculated order and structure."}, "notes": ["The values leave out spin–orbit coupling.", "The remaining notes are on the crystal's structure and ground state.", "r²SCAN+U can choose the wrong magnetic order, or give one to a crystal that really has none.", "With a U, an order of the d orbitals can distort a crystal far more than it really does."], "values": {"is_altermagnet": false, "largest_spin_moment_within_a_sphere_μB": 1.64}, "structure": {"cell": {"a": 9.531, "b": 5.564, "c": 6.796, "beta": 90.85}, "sites": [["Sr", "2a", 0, 0, 0], ["Sr", "4c", 0.1678, 0.4987, 0.676], ["Cr", "4c", 0.1651, 0.4965, 0.159], ["Hf", "2b", 0, 0.9991, 0.5], ["O", "2a", 0, 0.5066, 0], ["O", "4c", 0.0831, 0.2533, 0.3213], ["O", "4c", 0.0843, 0.7372, 0.3237], ["O", "4c", 0.1772, 0.0004, 0.6743], ["O", "4c", 0.2483, 0.2617, 0.0014]], "relaxed_in": "r²SCAN+U (U = 1 eV on Cr)", "starting_structure": "a calculated one from the Alexandria database"}, "ground_state": {"method": "r²SCAN+U", "program": "dft", "energy_above_hull_meV_per_atom": 33, "magnetic_order": "antiferromagnetic"}, "notes_on_the_results": {"notes": ["In the calculated order, spins are parallel out to 3.79 Å, and opposed in all of the Cr–Cr pairs at 3.89 Å and in all at 5.52 Å. The real crystal's pattern can be another.", "It isn't an altermagnet, since a translation takes one spin's atoms to the other's, which makes the two spins' bands the same at every k-point. None of the orders that were searched is one.", "The remaining notes are on the crystal's structure and ground state.", "The crystal's relaxation began in space group P-3m1 with 15 atoms in the primitive cell, and didn't keep that symmetry.", "In our tests on oxides of tetravalent or pentavalent Cr, so narrow a gap in r²SCAN with a U was typically a quarter of HSE06's. So it may be several times too narrow, though the only one that we could set against measurement was too wide."]}}